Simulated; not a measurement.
{"formula": "TiW", "space_group": "P4/nmm", "property": "orbital make-up of the electronic states", "method": {"name": "r²SCAN, with Löwdin's projections of the states", "program": "our DFT code", "known_error": "In our tests on 61 crystals, our DFT code and VASP agreed within 0.05 eV on a centre and 1 point on a share nine times in ten, but another choice of orbitals often changes a share by 10 to 60% of itself, and typically moves a centre by 0.1 eV, or by 0.3 for an early metal's d and 0.7 for a metal's p."}, "notes": ["Our DFT code projects the states on free atoms' orbitals, made orthogonal by Löwdin's method, and our own script averages over energy, so counts and shares are approximate.", "A shell's centre is the mean energy of the middle 80% of its filled states, over all its element's atoms, and its marks are the means around their 10% and 90% points. Its count includes its share of the bonds, so a formally empty shell has one too.", "Energies are from the Fermi level, and states are counted down to −17 eV. A shell may have gaps between its marks, so its centre is a mean and needn't be a level. Weight in a distant band can pull a mark far out, and the centre too.", "Densities of states are of both spins, and are converged to about 5%, except beside narrow peaks and in dips. Those at the Fermi level are averaged over about 0.1 eV, so beside a steep edge they take in its tail.", "The rest of the states lies in shells that aren't named, such as most elements' outer s, or in no orbital, as between the atoms. Most metals' empty p shells aren't projected on, so their neighbours' counts and shares take in part of that weight.", "These states are calculated without spin–orbit coupling, which would split W 5d.", "The remaining notes are on the crystal's structure and ground state.", "r²SCAN can give a metal moments that are too large, or that the real one lacks, and can choose the wrong order."], "values": {"filled_shells": {"Ti 3d": {"electrons_per_atom": 2.9, "centre_eV": -1.4, "lower_mark_eV": -3.4, "upper_mark_eV": -0.3}, "W 5d": {"electrons_per_atom": 5.1, "centre_eV": -2.22, "lower_mark_eV": -4.2, "upper_mark_eV": -0.6}}, "states_at_the_fermi_level_per_eV_per_atom": 0.84, "mean_states_per_eV_per_atom_in_ranges_from_the_fermi_level": {"−1.5 to 0 eV": 1.27, "−0.3 to 0 eV": 1.09, "0 to 0.3 eV": 0.66, "0 to 1.5 eV": 0.71}, "shares_at_the_fermi_level_percent": {"Ti 3d": 55, "W 5d": 28, "the rest": 17}, "states_at_the_fermi_level_per_eV_per_atom_of_its_element": {"Ti 3d": 0.92, "W 5d": 0.48}}, "structure": {"origin_choice": 2, "cell": {"a": 3.165, "c": 6.556}, "sites": [["Ti", "2c", 0.25, 0.25, 0.1406], ["W", "2c", 0.25, 0.25, 0.6156]], "relaxed_in": "r²SCAN", "starting_structure": "a calculated one from the Open Quantum Materials Database"}, "ground_state": {"method": "r²SCAN", "program": "our DFT code", "energy_above_hull_meV_per_atom": 60, "magnetic_order": "ferromagnetic"}, "notes_on_the_results": {"notes": ["Within 1.5 eV of the Fermi level the density of states, per eV and atom and averaged over about 0.1 eV, is highest (1.49) at the lower end of that range. Within 1.5 eV of the Fermi level it is lowest (0.49) at +1.30 eV.", "The remaining notes are on the crystal's structure and ground state.", "Another structure of this formula, one from OQMD in space group Cmmm, lies 15 meV per atom below the crystal."]}, "run_times": {"this_property": ["Our DFT code, r²SCAN single point with density of states (4 atoms, 726 k-points, 4,410-point k-mesh for the density of states, spin-polarised): 48 s on 4 vCPUs (AMD EPYC)."]}}